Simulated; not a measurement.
{"formula": "EuCuScS3", "space_group": "Cmcm", "property": "electric field gradients and quadrupole couplings", "method": {"name": "r²SCAN", "program": "dft", "known_error": "In our tests on 74 crystals, none a known magnet or with a U, 83 quadrupole couplings lay typically 10% from the measured ones, but small ones can be far off, and in four salts with nearly degenerate d orbitals Fe's Mössbauer splittings were mostly 1.6 to 3 times too large."}, "notes": ["The gradients are for atoms at rest. Vzz is the tensor's principal value of largest size. A coupling is the size of eQVzz/h, for the isotope's tabulated quadrupole moment Q (Stone, IAEA, INDC(NDS)-0833, 2021). A site's number counts its element's sites in the structure's order.", "Spin–orbit coupling is left out, which can move the gradients at and beside Eu. In our tests it moved some heavy elements' by next to nothing, and Bi's in Bi₂Se₃ by over half.", "We haven't compared a gradient at Eu with measurement, so the known error doesn't cover it.", "The gradients are those of the magnetic state, whose order, uneven filling of the orbitals or slight distortion can give a site a gradient or an asymmetry that the structure's symmetry forbids. Where it makes a site's atoms differ, the largest is given. An NQR line leaves out the hyperfine field of that order, which would split it.", "The remaining notes are on the crystal's structure and ground state.", "r²SCAN can make the volume of a compound of divalent Eu 5% too small.", "r²SCAN puts europium's filled 4f states too high, so the real gap may be much wider than r²SCAN's.", "r²SCAN can choose the wrong magnetic order, or give one to a crystal that really has none."], "caution": "Some of these results are doubtful; see the notes after them.", "structure": {"cell": {"a": 3.804, "b": 12.679, "c": 9.71}, "sites": [["Eu", "4c", 0, 0.2503, 0.25], ["Cu", "4c", 0, 0.5273, 0.25], ["Sc", "4a", 0, 0, 0], ["S", "4c", 0, 0.9239, 0.25], ["S", "8f", 0, 0.3653, 0.5607]], "relaxed_in": "r²SCAN", "starting_structure": "a calculated one from the Open Quantum Materials Database"}, "values": {"sites": {"Eu": {"Vzz_1e21_V_per_m2": 3.72, "asymmetry": 0.69, "isotope": "151Eu", "quadrupole_coupling_size_MHz": 81.2, "highest_NQR_line_MHz": 22.6}, "Cu": {"Vzz_1e21_V_per_m2": 0.93, "asymmetry": 0.65, "Vzz_axis": "along a", "isotope": "63Cu", "quadrupole_coupling_size_MHz": 4.94, "highest_NQR_line_MHz": 2.64}, "Sc": {"Vzz_1e21_V_per_m2": 0.66, "asymmetry": 0.43, "isotope": "45Sc", "quadrupole_coupling_size_MHz": 3.51, "highest_NQR_line_MHz": 0.738}, "S1": {"Vzz_1e21_V_per_m2": -2.77, "asymmetry": 0.82, "isotope": "33S", "quadrupole_coupling_size_MHz": 4.65, "highest_NQR_line_MHz": 2.57}, "S2": {"Vzz_1e21_V_per_m2": 3.3, "asymmetry": 0.22, "isotope": "33S", "quadrupole_coupling_size_MHz": 5.55, "highest_NQR_line_MHz": 2.79}}}, "ground_state": {"method": "r²SCAN", "program": "dft", "energy_above_hull_meV_per_atom": 0, "magnetic_order": "antiferromagnetic", "kind_of_order_is_decided_in_this_method": false}, "notes_on_the_results": {"notes": ["By Löwdin's projections, Cu's d orbitals hold 9.75 electrons, and dxy + dx²−y² − (dxz + dyz)/2 − dz² is −0.01, with z along the axis of Vzz. These counts move charge from anions to cations, so they compare only between sites with like neighbours, and to about 0.03 electron. A positive imbalance makes Vzz more positive, but uneven p orbitals, which aren't counted, often outweigh it.", "Where the asymmetry is near 1, Vzz's sign and axis say little.", "The remaining notes are on the crystal's structure and ground state.", "The magnetic order is undecided, since the lowest states are too close to rank with confidence."]}, "run_times": {"this_property": ["r²SCAN single point with electric field gradients (12 atoms, 160 k-points, spin-polarised): 2.2 min on 4 vCPUs (Intel Xeon).", "r²SCAN single point (12 atoms, 160 k-points, spin-polarised): 2.9 min on 4 vCPUs (Intel Xeon).", "Together these used 20 vCPU-minutes."]}}